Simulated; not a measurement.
{"formula": "La5O2NS4", "space_group": "C2/m", "property": "point defect", "of": {"defect": "F on S's site", "site": ["S", "4i", 0.3424, 0, 0.7567]}, "method": {"name": "r²SCAN supercell at one k-point, searched from several starting structures in PBEsol, relaxed in VASP, given its energies by single points in our DFT code, corrected for its size, and set against HSE06's band edges", "program": "VASP 6.6.1 for the supercells' structures, with our DFT code for their energies, our DFT code for the band edges and the permittivity, and pydefect 0.10.1 for the correction", "known_error": "Twenty donors' levels were 0.15 eV from measured ones on average, but the seven deeper than 0.1 eV were 0.4 off and the worst 1.4; formation energies were 0.5 eV off for Schottky and Frenkel pairs, nearly all in halides, and a like calculation of neutral oxygen vacancies was 0.8 eV off. All those tests but the oxygen vacancies' had VASP's energies for the supercells, and not our DFT code's. The cells weren't relaxed again in our DFT code, which would usually change the energies only slightly."}, "notes": ["Only the nearest neighbours are listed, so longer bonds may be left out.", "The remaining notes are on the crystal's structure and ground state.", "The gap in r²SCAN is typically 20 to 30% too narrow, by our tests."], "values": {"host_band_gap_eV": 2.27, "stable_charges": [1, 0], "further_charges_may_be_stable": true, "transition_levels": [{"charges": "+1/0", "above_valence_band_eV": 2.23, "below_conduction_band_eV": 0.04, "kind": "shallow donor"}], "formation_energy_with_fermi_level_at_valence_band_top_eV": {"+1": -1.5, "0": 0.73}, "formation_energy_with_fermi_level_in_mid_gap_eV": -0.36, "growth_for_these_energies": {"favours_the_defect": "most", "chemical_potentials_from_elements_at_0_K_eV": {"F": -5.5, "S": -3.17}, "in_equilibrium_with": ["solid La₂O₂S from the Materials Project", "solid LaS from the Materials Project", "solid LaSF from the Materials Project", "solid La₄N₂S₃ from the Materials Project"]}}, "structure": {"cell": {"a": 15.784, "b": 4.097, "c": 16.79, "beta": 101.04}, "sites": [["La", "4i", 0.0165, 0, 0.1673], ["La", "4i", 0.0778, 0, 0.5933], ["La", "4i", 0.2667, 0, 0.2064], ["La", "4i", 0.3592, 0, 0.5859], ["La", "4i", 0.3756, 0, 0.9755], ["O", "4i", 0.1379, 0, 0.0964], ["O", "4i", 0.4966, 0, 0.0857], ["N", "4i", 0.0728, 0, 0.4504], ["S", "4i", 0.1785, 0, 0.9005], ["S", "4i", 0.2869, 0, 0.4058], ["S", "4i", 0.3424, 0, 0.7567], ["S", "4i", 0.453, 0, 0.2836]], "relaxed_in": "r²SCAN", "starting_structure": "a calculated one from the Materials Project"}, "ground_state": {"method": "r²SCAN", "program": "our DFT code", "energy_above_hull_meV_per_atom": 3, "magnetic_order": "none"}, "notes_on_the_results": {"notes": ["Charges from +1 to −1 were calculated, in a supercell of 72 atoms whose images lie 10.0 Å apart. There, at one mean-value k-point, away from Γ, VASP relaxed ten defect structures with PBEsol, and then, with r²SCAN, the best at each charge that the defect held. A relaxation stops, often at its first step in the second functional, once it is predicted to gain under 4 meV more in the first or 8 meV in the second, and that gain is counted. One that runs out of steps may have up to 50 meV left. The size correction (after Kumagai and Oba) uses a static permittivity of 19 to 21 by axis. Of three sites it is on the one that is lowest at a charge of +1, by 0.46 and 0.72 eV in PBEsol. Its other charges were started only there, and on another site its levels may differ. Of the four sites that S has, only three were calculated.", "Aligned by the mean electrostatic potential, HSE06's valence-band top lies 0.40 eV below r²SCAN's, and its conduction-band bottom 0.16 eV above r²SCAN's, whose gap is 1.71 eV with the supercell's settings. Unless it is said below, a deep level stays put while those edges move, so its depth changes by that edge's shift.", "The formation energies and levels are from single points in our DFT code with r²SCAN, at the same k-point, on the structures that VASP relaxed: the perfect cell's and the defect's at a charge of +1. The elements' energies are our DFT code's too, as the chemical potentials are. The structures, the spins, the orbitals that decide which states count and the band masses are VASP's. So are r²SCAN's own gap and band edges above.", "The level (+1/0) is shallow: no deeper state of its electron was found by a search that began in PBEsol, and a hydrogen-like model with a calculated band mass of 1.3 free-electron masses binds it by roughly 0.045 eV.", "At a charge of +1, it has 3 La at 2.43 to 3.08 Å and 2 O at 3.08 Å, where S had 5 La at 2.82 to 3.11 Å, 3 O at 3.18 to 3.30 Å and 1 S at 3.42 Å, and lies 0.5 Å off the site.", "These energies put the crystal 3 meV per atom above its competing phases of other formulas, which is within the functional's error, so it is taken as level with them, which narrows the chemical potentials' range or fixes them.", "Much of the conduction-band bottom lies on La, whose 4f levels r²SCAN misplaces, so the defect's levels are less sure than usual. At a charge of −1 each of the search's usual starting structures that settled in PBEsol left the extra electrons in its conduction band, which lies too low, or just below it, in an orbital that reaches far from the defect. In the perfect supercell, the best of nine other k-points puts the lowest empty level 0.17 eV higher than the usual one does. So four distorted starting structures were relaxed again at that k-point, whose total energies can't be set against the usual one's. None gave a settled structure with those electrons localised below the usual k-point's conduction band. A DX centre isn't ruled out.", "F₂, N₂ and O₂ are taken as no richer than at 1000 K and 1 bar, and all else is at 0 K. With the Fermi level less than 1.50 eV above the valence-band top its energy is below zero, so it would form until it had pushed the Fermi level back."]}, "run_times": {"this_property": ["Our DFT code, r²SCAN single point, 3 runs: from 19 s (24 atoms, 24 k-points) to 3.2 min (72 atoms, 1 k-point, charged cell) on 4 vCPUs (Intel Xeon), summing to 4.7 min.", "Our DFT code, HSE06 single point with band energies (24 atoms, 24 k-points, bands at 3 k-points): 4.4 min on 32 vCPUs (Intel Xeon).", "Our DFT code, r²SCAN single point with band energies (24 atoms, 40 k-points, bands at 4 k-points): 13 s on 16 vCPUs (Intel Xeon).", "Our DFT code, r²SCAN DFPT Γ-point phonons, permittivity and Born charges with their ground state (24 atoms, 40 k-points, 160-point k-mesh for the field's response in a reduced basis): 66 min on 16 vCPUs (AMD EPYC).", "pydefect, finite-size charge corrections, 10 runs: 1 to 2 s each on 4 vCPUs (AMD EPYC), summing to 14 s.", "Its runs, timed or not, include those on the perfect crystal, and any on an element, but not those behind its hull of competing phases."]}}